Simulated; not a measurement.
{"formula": "Ca4AuBi", "space_group": "P2_1/m", "property": "Bader charges", "method": {"name": "r²SCAN, with Bader's analysis of the density", "program": "our DFT code", "known_error": "In our tests on over 100 crystals, our DFT code's and VASP's mean charges of an element differed by 0.01 e in the median, and by about 0.3 e at most, in perchlorates, where our DFT code's match a calculation with all the electrons."}, "notes": ["A Bader charge is not an oxidation state: in a salt it's usually smaller, and in an alloy it also counts how the atoms share the space.", "Our own script averages the atoms' charges, and gives any maximum of the density on a bond between two like atoms of a non-metal or metalloid to those atoms.", "Electrons between the atoms, as in an electride, count as an atom's unless the density has a maximum there.", "The values leave out spin–orbit coupling."], "caution": "The crystal's structure or ground state is in some doubt; see the notes after the results.", "structure": {"cell": {"a": 5.722, "b": 7.286, "c": 8.977, "beta": 98.07}, "sites": [["Ca", "2e", 0.1469, 0.25, 0.0644], ["Ca", "2e", 0.7946, 0.25, 0.6329], ["Ca", "4f", 0.3371, 0.5088, 0.756], ["Au", "2e", 0.6394, 0.25, 0.9562], ["Bi", "2e", 0.2405, 0.25, 0.4309]], "relaxed_in": "r²SCAN", "starting_structure": "a calculated one from the Alexandria database"}, "values": {"mean_charges_e": {"Ca": 1.26, "Au": -2.79, "Bi": -2.25}, "mean_basin_volumes_Å3": {"Ca": 17.6, "Au": 53.9, "Bi": 61.0}}, "ground_state": {"method": "r²SCAN", "program": "our DFT code", "energy_above_hull_meV_per_atom": 89, "magnetic_order": "none"}, "notes_on_the_results": {"notes": ["The remaining notes are on the crystal's structure and ground state.", "Started from a learned potential's guess instead, DFT relaxes the crystal into another form, with space group P2_1/m and 32.78 Å³ per atom, which is 15 meV per atom lower, and which the energy above the hull doesn't count."]}, "run_times": {"this_property": ["Our DFT code, r²SCAN single point with Bader charges (12 atoms, 270 k-points): 16 s on 16 vCPUs (AMD EPYC)."]}}